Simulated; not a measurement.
{"formula": "Tl3La2BiS6", "space_group": "C2/m", "property": "spin–orbit splittings at the band edges", "method": {"name": "r²SCAN with spin–orbit coupling", "program": "dft", "known_error": "In our tests on 11 semiconductors with no atom heavier than tellurium, r²SCAN's split-off energies were typically 5% under the measured ones (in Carrier and Wei, arXiv:cond-mat/0403409), while its gaps are usually too narrow, and its spin splittings have had only one test against measurement (Sakano et al., arXiv:1205.3005)."}, "notes": ["The bands, and so the gap, were made self-consistent with spin–orbit coupling, with no atom moved.", "The crystal has an inversion, which with time reversal keeps every level twofold, so no band's spins are split.", "Coordinates of k are in the reciprocal axes of the conventional cell.", "The remaining notes are on the crystal's structure and ground state.", "Without spin–orbit coupling, the gap in r²SCAN+rVV10 of a compound of Pb, Bi or Po can be far wider than the real one, as it is in PbTe and Bi₂Te₃.", "With spin–orbit coupling a gap in r²SCAN+rVV10 is usually too narrow, so it needn't be nearer the real one than the gap without."], "structure": {"cell": {"a": 7.276, "b": 12.6, "c": 7.751, "beta": 108.23}, "sites": [["Tl", "2a", 0, 0, 0], ["Tl", "4g", 0, 0.3322, 0], ["La", "4h", 0, 0.1666, 0.5], ["Bi", "2d", 0, 0.5, 0.5], ["S", "4i", 0.2421, 0, 0.7118], ["S", "8j", 0.2338, 0.3358, 0.7087]], "relaxed_in": "r²SCAN+rVV10", "starting_structure": "a calculated one from the Alexandria database"}, "values": {"r²SCAN_gap_without_the_coupling_eV": 1.56, "r²SCAN_gap_with_the_coupling_eV": 1.16, "valence_top_at": "zone-boundary point k = (0, 0, 0.5)", "conduction_bottom_at": "zone-boundary point k = (0, 1, 0)", "valence_spin_splitting_meV": 0, "valence_spin_splitting_coefficient_α_eV_Å": 0, "conduction_spin_splitting_meV": 0, "conduction_spin_splitting_coefficient_α_eV_Å": 0}, "ground_state": {"method": "r²SCAN+rVV10", "program": "dft", "energy_above_hull_meV_per_atom": 12, "magnetic_order": "none"}, "notes_on_the_results": {"notes": ["Without the coupling, the conduction edge at the zone-boundary point k = (0, 1, 0) has three levels within 1.03 eV. With it, the second pair of levels there lies 1.09 eV higher than the first, and the third 1.52 eV higher. The closest fit to one threefold level has a split-off energy of 933 meV. That doesn't count as a value, since levels so far apart may be unrelated, and fit by chance.", "Without the coupling, the valence edge isn't a threefold level that lies clear of the other bands, so it gets no split-off energy."]}, "run_times": {"this_property": ["r²SCAN single point, 2 runs (12 atoms): 10 s (30 k-points) and 30 s (5×5×5 k-mesh) on 4 vCPUs (Intel Xeon).", "r²SCAN single point with band energies (12 atoms, 30 k-points, bands at 77 k-points): 11 s on 16 vCPUs (Intel Xeon).", "r²SCAN single point with band energies (12 atoms, 30 k-points, bands at 31 k-points): 11 s on 4 vCPUs (AMD EPYC).", "r²SCAN+SOC single point with band energies (12 atoms, 30 k-points, with a search for the band edges over many further k-points): 20 s on 16 vCPUs (Intel Xeon).", "Together these used 12 vCPU-minutes."]}}